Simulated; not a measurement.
{"formula": "Ag2Ga2Se3S", "space_group": "C2", "property": "point defect", "of": {"defect": "Se vacancy", "site": ["Se", "4c", 0.2429, 0.2359, 0.2699]}, "method": {"name": "HSE06 supercell at one k-point, with the atoms held where r²SCAN left them after a search in PBEsol, and corrected for its size", "program": "VASP 6.6.1, with our DFT code for the band gap and the permittivities, and pydefect 0.10.1 for the correction", "known_error": "Seven anion vacancies' levels were 0.5 eV from measured ones on average."}, "notes": ["Only the nearest neighbours are listed, so longer bonds may be left out.", "The remaining notes are on the crystal's structure and ground state.", "r²SCAN puts Cu's and Ag's filled d levels too high, so such a compound's gap is typically 0.6 to 1.1 eV too narrow, and can close."], "structure": {"cell": {"a": 12.29, "b": 6.011, "c": 5.883, "beta": 118.43}, "sites": [["Ag", "4c", 0.1139, 0, 0.8276], ["Ga", "4c", 0.1246, 0.4961, 0.3764], ["Se", "2a", 0, 0.7206, 0], ["Se", "4c", 0.2429, 0.2359, 0.2699], ["S", "2b", 0, 0.3002, 0.5]], "relaxed_in": "r²SCAN", "starting_structure": "a calculated one from the Materials Project"}, "values": {"host_band_gap_eV": 1.64, "stable_charges": [2, 0, -1], "transition_levels": [{"charges": "+2/0", "above_valence_band_eV": 0.73, "below_conduction_band_eV": 0.92}, {"charges": "0/-1", "above_valence_band_eV": 1.35, "below_conduction_band_eV": 0.29}]}, "ground_state": {"method": "r²SCAN", "program": "our DFT code", "energy_above_hull_meV_per_atom": 2, "magnetic_order": "none"}, "notes_on_the_results": {"notes": ["Charges from +2 to −2 were calculated, in a supercell of 48 atoms whose images lie 10.9 Å apart. There, at one mean-value k-point, away from Γ, VASP relaxed 14 defect structures with PBEsol, and then, with r²SCAN, the best at each charge that the defect held. A relaxation stops, often at its first step in the second functional, once it is predicted to gain under 4 meV more in the first or 8 meV in the second, and that gain is counted. One that runs out of steps may have up to 50 meV left. The size correction (after Kumagai and Oba) uses a static permittivity of 10.1 to 10.4 by axis. Of two sites it is on the one that is lowest at a charge of +2, by 0.08 eV in PBEsol. Its other charges were started only there, and on another site its levels may differ.", "VASP then ran HSE06 on five of the defect's structures and on the perfect cell, with the atoms held. Those are the states that were stable in r²SCAN or might become so, and the hybrid hasn't tested any other charge. The valence-band top is the perfect cell's highest level, moved by r²SCAN's step from its k-point to the true top, and the gap of 1.6 eV is HSE06's by our DFT code.", "As the Fermi level rises through the gap, the defect's charge goes from +2 to 0, then −1. (+2/0) lies 0.73 eV above the valence-band top and 0.92 eV below the conduction-band bottom. It takes more than one electron at once (negative U), and there the charge +1 lies 0.74 eV higher. (0/−1) lies 1.35 eV above the valence-band top and 0.29 eV below the conduction-band bottom.", "Counting from the valence-band top, the study from r²SCAN's energies, in the same gap, has (+2/0) at 0.54 eV; (0/−1) at 1.30 eV.", "At a charge of +2, its 2 nearest Ga (at first 2.41 Å away) move about 0.85 Å outwards, and its 2 nearest Ag (at first 2.63 to 2.71 Å away) move about 0.6 Å outwards. At a charge of 0, one Ag atom nearby moves 1.3 Å towards the site, and then has 1 Ag at 2.72 Å, 1 S at 2.77 Å, 2 Se at 2.80 to 3.22 Å and 2 Ga at 2.92 to 3.04 Å, while one other Ag atom moves 1.2 Å towards the site. At a charge of −1, with one unpaired electron and 47% of the atoms' spin on two Ga and one Se, one Ag atom nearby moves 1.5 Å towards the site, and then has 2 Ga at 2.72 to 2.91 Å, 2 Ag at 2.75 to 3.40 Å, 1 Se at 2.83 Å and 1 S at 2.83 Å, while one other Ag atom moves 1.2 Å towards the site."]}, "run_times": {"this_property": ["Our DFT code, r²SCAN single point (8 atoms, 60 k-points): 11 s on 4 vCPUs (AMD EPYC).", "Our DFT code, HSE06 single point with band energies (8 atoms, 75 k-points, bands at 1 k-point): 1.7 min on 16 vCPUs (AMD EPYC).", "Our DFT code, r²SCAN single point with band energies (8 atoms, 5×5×5 k-mesh, bands at 4 k-points): 20 s on 4 vCPUs (AMD EPYC).", "Our DFT code, r²SCAN DFPT Γ-point phonons, permittivity and Born charges with their ground state (8 atoms, 135 k-points, 594-point k-mesh for the density and further k-points of its own for the field's response): 5.2 min on 16 vCPUs (AMD EPYC).", "pydefect, finite-size charge corrections, 22 runs: 2 to 3 s each on 4 vCPUs, summing to 48 s.", "Its runs, timed or not, include those on the perfect crystal, and the semilocal search for the defect's structures."]}}